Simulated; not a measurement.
{"conductor": "Mo2N (fcc metal with ordered N in half of its octahedral holes)", "space_group": "I4_1/amd (141)", "shape": "a free-standing wire along [100]", "atoms_in_the_bare_cut's_repeat": "Mo16N8", "nominal_diameter_nm_at_r²SCAN's_lattice": 0.93, "series": ["The wires of Mo2N (fcc metal with ordered N in half of its octahedral holes) along [100]"], "about": "The ballistic conductance counts the channels that are open along the current, with the atoms at rest. It's the most that this perfect periodic structure could pass, with ideal contacts, and isn't a resistivity: a real line conducts far less once it's longer than a mean free path, and roughness can scatter its surface's states most.", "method": "Plane-wave PAW DFT in VASP, in r²SCAN, PBEsol, RPBE and PBEsol+SOC, at 450 eV, with the datasets N and Mo_pv, about 11 Å of vacuum and no dipole correction. The structure is r²SCAN's, and in PBEsol and RPBE it's scaled evenly to that method's own bulk volume, without being relaxed again. PBEsol+SOC adds spin–orbit coupling to PBEsol's converged potential, without further self-consistency. The self-consistent run, which gives the work function, has a Gaussian smearing of 0.06 eV, and k-points that span 60 Å or more. In its fixed potential we took the bands and their slopes at 41 k-points in r²SCAN, on a mesh that is 3 times as fine near the Fermi level. Our own script then continued each level linearly across its cell of that mesh, found the chemical potential at 300 K, and averaged the number of open channels over the electrons' energies. The bulk's values are calculated likewise, along the same direction. The nominal diameter and cross-section are those of a cylinder that holds the conductor's atoms at the bulk's mean volume for an atom. The excess energy is at 0 K, over as much of the bulk crystal as its atoms make. 1 fΩ m² is 10⁻¹⁵ Ω m², and one quantum is 77.5 µS.", "structure_found_by": "Of the round cuts of about this diameter through the crystal, we took the one that breaks the fewest bonds for its girth and keeps near the formula, by a count of bonds and not by DFT. It keeps r²SCAN's bulk lattice along its axis, in the shortest repeat. PBEsol relaxed all its atoms, both as cut and from a shaken start with no symmetry. The shaken one ended no lower, to within 8 meV, so r²SCAN then relaxed the other. Longer repeats and other packings weren't searched, so it needn't be the lowest form, and a real wire might reconstruct or break up. r²SCAN's relaxation has 0.1 eV of smearing, and k-points that span 80 Å or more. With those it also tried a start with parallel moments and one with mixed signs. No moment of 0.1 μB stayed that lowers the cell by 3 meV, so the final runs start with no spin. r²SCAN was also searched again with its final run's settings, from parallel and mixed moments, and the lowest settled state is taken if it's over 3 meV lower, in that method alone and with no further relaxation.", "tests": "Our sums gave free electrons' exact conductance within 1% in one, two and three dimensions, but they can miscount at a node or a small gap, usually upwards, unless the mesh there is very fine. Several metals' bulk conductances are within about 1% of those that a second code, our DFT code, gave by another method, and CoSi's and CuAl2's within 3%. A finer mesh moved most tested bulks' by at most about 1%. In six wires, of Cu, Ru, Mo, NiAl, CoSi and NbAs, a cutoff of 600 eV, 5 Å more vacuum or denser k-points in the self-consistent run moved r²SCAN's conductance by at most 1.3%, its excess energy by 0.2% and its work function by 0.09 eV (2%). Two other settings matter more. ", "lab_check": "The conductance hasn't been checked against measurements. The work functions missed our check, on 24 clean faces of ten elements, in films of 1.5 nm or more, against Derry, Kern and Worth's recommended values (as arXiv:1902.07811 quotes them). On average r²SCAN's were 0.28 eV (5.9%) off, PBEsol's 0.20 eV (4.2%) and RPBE's 0.41 eV (8.7%), mostly too low, where our mark was 5%. Their changes between faces were 38 to 43% off, against a mark of 35%, though about 89% had the right sign.", "results": {"r²SCAN": {"ballistic_conductance_along": {"[100]": {"in_quanta_of_2e2_over_h": 5.6, "per_area_of_the_cross_section_per_fOhm_m2": 0.643, "the_bulk's_per_fOhm_m2": 0.922, "over_the_bulk's": 0.697, "quanta_with_the_chemical_potential_shifted_by_eV": {"-0.2": 5.57, "-0.1": 4.41, "+0.1": 5.87, "+0.2": 3.72}, "conductivity_over_the_bulk's_if_all_states_had_one_lifetime": 0.594}}, "density_of_states_at_the_chemical_potential_per_eV_and_atom_of_the_conductor": 0.539, "the_bulk's_density_of_states": 0.662, "work_function_eV": 3.68, "excess_energy_eV_per_atom": 0.753, "excess_energy_per_nominal_surface_J_m2": 2.34}, "PBEsol": {"lengths_scaled_by": 0.9936, "ballistic_conductance_along": {"[100]": {"in_quanta_of_2e2_over_h": 5.4, "per_area_of_the_cross_section_per_fOhm_m2": 0.628, "the_bulk's_per_fOhm_m2": 0.954, "over_the_bulk's": 0.658, "quanta_with_the_chemical_potential_shifted_by_eV": {"-0.2": 6.65, "-0.1": 5.28, "+0.1": 6.15, "+0.2": 3.93}, "conductivity_over_the_bulk's_if_all_states_had_one_lifetime": 0.514}}, "density_of_states_at_the_chemical_potential_per_eV_and_atom_of_the_conductor": 0.586, "the_bulk's_density_of_states": 0.718, "work_function_eV": 3.8, "excess_energy_eV_per_atom": 0.808, "excess_energy_per_nominal_surface_J_m2": 2.54}, "RPBE": {"lengths_scaled_by": 1.0072, "ballistic_conductance_along": {"[100]": {"in_quanta_of_2e2_over_h": 5.38, "per_area_of_the_cross_section_per_fOhm_m2": 0.609, "the_bulk's_per_fOhm_m2": 0.923, "over_the_bulk's": 0.66, "quanta_with_the_chemical_potential_shifted_by_eV": {"-0.2": 6.31, "-0.1": 5.01, "+0.1": 5.92, "+0.2": 3.69}, "conductivity_over_the_bulk's_if_all_states_had_one_lifetime": 0.536}}, "density_of_states_at_the_chemical_potential_per_eV_and_atom_of_the_conductor": 0.591, "the_bulk's_density_of_states": 0.756, "work_function_eV": 3.59, "excess_energy_eV_per_atom": 0.621, "excess_energy_per_nominal_surface_J_m2": 1.9}, "PBEsol+SOC": {"lengths_scaled_by": 0.9936, "ballistic_conductance_along": {"[100]": {"in_quanta_of_2e2_over_h": 5.05, "per_area_of_the_cross_section_per_fOhm_m2": 0.587, "the_bulk's_per_fOhm_m2": 0.941, "over_the_bulk's": 0.624, "quanta_with_the_chemical_potential_shifted_by_eV": {"-0.2": 6.28, "-0.1": 5.02, "+0.1": 5.86, "+0.2": 3.73}, "conductivity_over_the_bulk's_if_all_states_had_one_lifetime": 0.487}}, "density_of_states_at_the_chemical_potential_per_eV_and_atom_of_the_conductor": 0.574, "the_bulk's_density_of_states": 0.723}}, "agreement_on_the_conductance_per_area": {"[100]": {"range_across_methods_as_percent_of_their_mean": 9, "it_is": "below the bulk's in every method"}}, "inside_the_wire": {"about": "In r²SCAN. The shares of the conductance along [100] weigh each state by its projections on the atoms' spheres, which favour d orbitals.", "a_bond_joins_atoms_of_the_ideal_cut_within_A": 2.51, "percent_of_the_bulk's_bonds_lost": 17, "mean_change_in_a_bond's_length_percent": 0.4, "widest_distance_across_between_nuclei_A": 8.6, "percent_of_atoms_that_lost_a_bond": 50, "percent_of_the_conductance_on_those": 36}, "structure_in_r²SCAN": {"repeat_A": [[4.2553, 0.0, 0.0]], "currents'_directions": {"[100]": [1.0, 0.0, 0.0]}, "atoms_A": [["Mo", 2.128, 3.825, 7.539], ["N", 0.0, 3.958, 7.666], ["Mo", 0.0, 3.882, 9.794], ["Mo", 2.128, 6.125, 9.695], ["N", 0.0, 5.992, 9.568], ["Mo", 0.0, 6.068, 7.44], ["Mo", 2.128, 1.851, 9.581], ["N", 0.0, 1.53, 9.537], ["Mo", 0.0, 1.945, 7.538], ["Mo", 2.128, 3.946, 11.44], ["N", 2.127, 3.919, 5.259], ["Mo", 0.0, 4.068, 5.655], ["Mo", 2.128, 6.004, 5.794], ["N", 2.128, 6.031, 11.975], ["Mo", 0.0, 5.882, 11.579], ["Mo", 2.128, 8.099, 7.652], ["N", 0.0, 8.42, 7.697], ["Mo", 0.0, 8.005, 9.696], ["Mo", 2.128, 1.985, 6.013], ["N", 2.128, 1.932, 11.685], ["Mo", 0.0, 2.044, 11.466], ["Mo", 2.128, 7.965, 11.221], ["N", 2.127, 8.018, 5.549], ["Mo", 0.0, 7.906, 5.768]]}, "run_times": ["r²SCAN relaxation of a bulk crystal, in VASP, 2 runs (6 atoms): 100 to 253 s each on 16 vCPUs (AMD EPYC).", "r²SCAN bands of a bulk crystal, in VASP (6 atoms): 854 s on 32 vCPUs (AMD EPYC).", "PBEsol relaxation of a bulk crystal, in VASP, 2 runs (6 atoms): 68 to 248 s each on 16 vCPUs (AMD EPYC).", "PBEsol bands of a bulk crystal, in VASP (6 atoms): 453 s on 32 vCPUs (AMD EPYC).", "RPBE relaxation of a bulk crystal, in VASP, 2 runs (6 atoms): 70 to 256 s each on 16 vCPUs (AMD EPYC).", "RPBE bands of a bulk crystal, in VASP (6 atoms): 467 s on 32 vCPUs (AMD EPYC).", "PBEsol bands with spin–orbit coupling of a bulk crystal, in VASP (6 atoms): 1,297 s on 32 vCPUs (AMD EPYC).", "PBEsol relaxation of a wire, in VASP, 2 runs (24 atoms): 647 to 775 s each on 32 vCPUs (AMD EPYC).", "r²SCAN relaxation of a wire, in VASP (24 atoms): 960 s on 32 vCPUs (AMD EPYC).", "r²SCAN single point of a wire, in VASP, 4 runs (24 atoms): 889 to 2,718 s each on 32 vCPUs (AMD EPYC).", "r²SCAN bands of a wire, in VASP (24 atoms): 1,656 s on 32 vCPUs (Intel Xeon).", "r²SCAN single point of a bulk crystal, in VASP (6 atoms): 336 s on 16 vCPUs (Intel Xeon).", "PBEsol bands of a wire, in VASP (24 atoms): 872 s on 32 vCPUs (AMD EPYC).", "PBEsol single point of a bulk crystal, in VASP (6 atoms): 181 s on 16 vCPUs (Intel Xeon).", "RPBE bands of a wire, in VASP (24 atoms): 1,128 s on 32 vCPUs (AMD EPYC).", "RPBE single point of a bulk crystal, in VASP (6 atoms): 168 s on 16 vCPUs (Intel Xeon).", "PBEsol bands with spin–orbit coupling of a wire, in VASP (24 atoms): 3,385 s on 32 vCPUs (Intel Xeon)."]}